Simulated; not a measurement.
{"title": "Sn in place of Al, by its depth in AlSb(110)", "sort": "surface segregation", "process": "epitaxy on AlSb from the vapour, or its doping, pretreatment or contamination", "equation": "Sn (deep) + Al (shallow) → Sn (shallow) + Al (deep)", "surface": "AlSb(110): unreconstructed, and the face of cleavage rather than the usual one of growth. It is clean.", "series": [{"series": "surface segregation, as the crystal changes (dopant: Sn; its sublattice: cation sites; face: (110); cover: none)", "what_changes": "the crystal", "here": "AlSb"}, {"series": "surface segregation, as the dopant changes (its sublattice: cation sites; crystal: AlSb; face: (110); cover: none)", "what_changes": "the dopant", "here": "Sn"}], "method": {"slab": "The slab has 9 atomic layers, and was built at the bulk's r²SCAN+rVV10 lattice constants. Its lowest layer is held, as is the underside's ending of H. The top's reconstruction and cover were chosen, and weren't tested against others. The dopant was relaxed from the lattice's sites, and from those with four neighbours in the lattice also with one bond stretched. No other form, such as an interstitial, was searched for. For this record DFT relaxed all but the 24 held atoms of the slab's 120 (Al₅₃SnSb₅₄H₁₂), in a periodic cell of 13.06 by 12.32 Å at 90° (1.61 nm²) that is 32.5 Å high.", "dft": "Plane-wave PAW DFT in our DFT code, with a cutoff of 510 eV (around which the plane waves fade out), a 2×2 mesh of k-points shifted from Γ by 0.5 and 0.5 of a step, Gaussian smearing of 0.02 eV and a dipole correction. Structures were converged on r²SCAN+rVV10's own forces, to 0.03 eV/Å unless a doubt says otherwise, by our optimiser, in which a learned potential only chooses the next point. Each energy is then a single point with a search for lower electronic states, magnetic ones included. The values in HSE06-D3(BJ), rev-vdW-DF2 and RPBE are such single points on r²SCAN+rVV10's structures, and not those methods' own minima or saddles. RPBE has no dispersion term, so can put a state that dispersion binds, as it does a large adsorbed molecule, far too high. The values on a finer k-mesh are single points on the same structures.", "search": "Each slab was relaxed by DFT from the built lattice, with no search for rebuilt forms, so a lower form may exist.", "warnings": "The optimiser's points go through the program's interface for dynamics, which can warn of a trajectory's energy whenever the search jumps to an unrelated structure. A real change of electronic state at a given structure shows against its single point, and is then listed as a doubt."}, "known_errors": ["This sort of step missed our check against measurements. Against 6 measured segregation enthalpies on Si(001) and Ge(001), r²SCAN+rVV10 was off by 0.29 eV on average (53% of their mean size), and too low in 4. On the same structures the error was 0.30 eV (53%) in HSE06-D3(BJ), 0.26 eV (47%) in rev-vdW-DF2, 0.28 eV (51%) in RPBE. Of 9 differences over 0.3 eV between those cases, r²SCAN+rVV10 had the right sign in 8, and was off by 0.39 eV (72%) on average. The references are all one laboratory's, from growth that may not have reached equilibrium, and no compound was checked.", "On our structures, mostly of non-metals, VASP's single points repeated 133 of r²SCAN+rVV10's barriers to 0.008 eV on average (1% of their mean size), and 159 reaction energies to 0.012 eV (1%). A finer k-mesh moved such values by under 0.01 eV on average (under 1%), and by 0.17 eV at most.", "Segregation energies can depend more on the k-mesh than that average, where the dopant gives a carrier. A dopant can also give its carrier to the surface's own states, and its energy then needn't have levelled off by the deep reference's layer.", "Energies are electronic ones, extrapolated to no smearing, with no zero-point, thermal or entropy terms and no spin–orbit coupling. They hold for this slab and coverage, and the slab's size wasn't varied for this case."], "values": [{"quantity": "segregation energy to the top atomic layer", "definition": "The neutral slab's energy with the Sn atom there, less that with it in the sixth atomic layer, so it's negative where the shallower site is favoured. There is one Sn atom to 161 Å² of the face, so neither state is the dilute bulk's.", "eV": {"r²SCAN+rVV10": -0.92, "HSE06-D3(BJ)": -0.97, "rev-vdW-DF2": -0.8, "RPBE": -0.82, "r²SCAN+rVV10 on a finer k-mesh": -0.86}, "agreement": "The slab's 3 methods with dispersion agree on the sign, and span 0.17 eV, or 18% of r²SCAN+rVV10's value. RPBE, without dispersion, has the same sign as r²SCAN+rVV10."}, {"quantity": "segregation energy to the second atomic layer", "definition": "As for the value before, at this site.", "eV": {"r²SCAN+rVV10": -0.31, "HSE06-D3(BJ)": -0.34, "rev-vdW-DF2": -0.26, "RPBE": -0.3, "r²SCAN+rVV10 on a finer k-mesh": -0.25}, "agreement": "The slab's 3 methods with dispersion agree on the sign, and span 0.08 eV, or 26% of r²SCAN+rVV10's value. RPBE, without dispersion, has the same sign as r²SCAN+rVV10."}, {"quantity": "segregation energy to the third atomic layer", "definition": "As for the value before, at this site.", "eV": {"r²SCAN+rVV10": -0.27, "HSE06-D3(BJ)": -0.3, "rev-vdW-DF2": -0.22, "RPBE": -0.27, "r²SCAN+rVV10 on a finer k-mesh": -0.21}, "agreement": "The slab's 3 methods with dispersion agree on the sign, and span 0.08 eV, or 30% of r²SCAN+rVV10's value. RPBE, without dispersion, has the same sign as r²SCAN+rVV10."}, {"quantity": "segregation energy to the fourth atomic layer", "definition": "As for the value before, at this site.", "eV": {"r²SCAN+rVV10": -0.16, "HSE06-D3(BJ)": -0.21, "rev-vdW-DF2": -0.12, "RPBE": -0.17, "r²SCAN+rVV10 on a finer k-mesh": -0.11}, "agreement": "The slab's 3 methods with dispersion agree on the sign, and span 0.09 eV, or 56% of r²SCAN+rVV10's value. RPBE, without dispersion, has the same sign as r²SCAN+rVV10."}], "notes": ["HSE06-D3(BJ)'s values are less sure, since the program warned of the state “Sn in the second atomic layer”, the state “Sn in the fourth atomic layer” and the state “Sn in the sixth atomic layer” (gap may close).", "r²SCAN+rVV10 on a finer k-mesh's values are less sure, since the program warned of the state “Sn in the second atomic layer”, the state “Sn in the fourth atomic layer” and the state “Sn in the sixth atomic layer” (unconfirmed state, changed spin)."], "states": {"about": "All of these are r²SCAN+rVV10's, unless a key names another method. An atom's number is its place in the cell, and a bonded neighbour is any atom within about 1.3 times the sum of the covalent radii, which at a saddle can be a mere contact. Atoms' moments are Hirshfeld's. A slab's gap and edges are those of the whole thin slab at its k-points, surface states and underside included, so they aren't the material's own. Those points omit Γ, so they can overstate even the slab's gap, and serve only to compare states. The dipole is the whole cell's, and is positive where its positive end is on top.", "each": [{"state": "Sn in the top atomic layer", "formula": "Al₅₃SnSb₅₄H₁₂", "forms_relaxed_by_dft": 1, "bonded_neighbours_Å": {"Sn8": "Sb20 2.83, Sb5 2.85, Sb4 2.85"}, "bader_charges_e": {"Sn8": 0.31}, "moments_muB": {"cell": 1.0, "Sn8": 0.5}, "gap_eV": {"r²SCAN+rVV10": 0.79, "HSE06-D3(BJ)": 1.04}, "band_edges_from_the_vacuum_eV": {"r²SCAN+rVV10": {"highest_filled": -5.05, "lowest_empty": -4.26}, "HSE06-D3(BJ)": {"highest_filled": -5.15, "lowest_empty": -4.11}}, "dipole_e_Å": 0.12, "positions_Å": "Sb4 2.10 4.27 25.12; Sb5 6.61 4.27 25.12; Sn8 4.35 5.99 24.82; Sb20 4.35 7.66 22.53"}, {"state": "Sn in the second atomic layer", "formula": "Al₅₃SnSb₅₄H₁₂", "forms_relaxed_by_dft": 2, "bonded_neighbours_Å": {"Sn16": "Sb4 2.82, Sb13 2.83, Sb14 2.83, Sb28 2.83"}, "bader_charges_e": {"Sn16": 0.36}, "moments_muB": {"cell": 1.0, "Al7": 0.11, "Al8": 0.11}, "gap_eV": {"r²SCAN+rVV10": 0.3, "HSE06-D3(BJ)": 0.36}, "band_edges_from_the_vacuum_eV": {"r²SCAN+rVV10": {"highest_filled": -4.27, "lowest_empty": -3.97}, "HSE06-D3(BJ)": {"highest_filled": -4.17, "lowest_empty": -3.81}}, "dipole_e_Å": 0.09, "positions_Å": "Sb4 2.18 4.42 25.20; Sb13 -0.12 1.39 22.62; Sb14 4.48 1.39 22.62; Sn16 2.18 3.04 22.75; Sb28 2.18 4.60 20.39"}, {"state": "Sn in the third atomic layer", "formula": "Al₅₃SnSb₅₄H₁₂", "forms_relaxed_by_dft": 2, "bonded_neighbours_Å": {"Sn32": "Sb20 2.82, Sb28 2.82, Sb29 2.82, Sb44 2.83"}, "bader_charges_e": {"Sn32": 0.37}, "moments_muB": {"cell": 1.0, "Al8": 0.18}, "gap_eV": {"r²SCAN+rVV10": 0.31, "HSE06-D3(BJ)": 0.37}, "band_edges_from_the_vacuum_eV": {"r²SCAN+rVV10": {"highest_filled": -4.36, "lowest_empty": -4.05}, "HSE06-D3(BJ)": {"highest_filled": -4.27, "lowest_empty": -3.9}}, "dipole_e_Å": -0.06, "positions_Å": "Sb20 4.35 7.65 22.80; Sb28 2.07 4.42 20.55; Sb29 6.64 4.42 20.55; Sn32 4.35 6.08 20.46; Sb44 4.35 7.71 18.15"}, {"state": "Sn in the fourth atomic layer", "formula": "Al₅₃SnSb₅₄H₁₂", "forms_relaxed_by_dft": 2, "bonded_neighbours_Å": {"Sn40": "Sb28 2.81, Sb37 2.81, Sb38 2.81, Sb52 2.83"}, "bader_charges_e": {"Sn40": 0.39}, "moments_muB": {"cell": 1.0}, "gap_eV": {"r²SCAN+rVV10": 0.24, "HSE06-D3(BJ)": 0.3}, "band_edges_from_the_vacuum_eV": {"r²SCAN+rVV10": {"highest_filled": -4.31, "lowest_empty": -4.07}, "HSE06-D3(BJ)": {"highest_filled": -4.22, "lowest_empty": -3.91}}, "dipole_e_Å": -0.23, "positions_Å": "Sb28 2.18 4.60 20.66; Sb37 -0.11 1.37 18.30; Sb38 4.47 1.37 18.30; Sn40 2.18 3.00 18.34; Sb52 2.18 4.61 16.01"}, {"state": "Sn in the sixth atomic layer", "formula": "Al₅₃SnSb₅₄H₁₂", "forms_relaxed_by_dft": 2, "bonded_neighbours_Å": {"Sn64": "Sb62 2.84, Sb61 2.84, Sb52 2.85, Sb76 2.86"}, "bader_charges_e": {"Sn64": 0.38}, "moments_muB": {"cell": 1.0}, "gap_eV": {"r²SCAN+rVV10": 0.09, "HSE06-D3(BJ)": 0.1}, "band_edges_from_the_vacuum_eV": {"HSE06-D3(BJ)": {"highest_filled": -4.05, "lowest_empty": -3.95}}, "dipole_e_Å": -0.25, "positions_Å": "Sb52 2.18 4.63 16.29; Sb61 -0.13 1.34 13.97; Sb62 4.48 1.34 13.97; Sn64 2.18 3.00 13.96; Sb76 2.18 4.63 11.61"}]}, "run_times": ["r²SCAN+rVV10 relaxation in our DFT code, with the learned potential PET-MAD choosing the steps, 9 runs (120 atoms): 369 to 1,522 s each on 32 vCPUs (AMD EPYC, Intel Xeon).", "r²SCAN+rVV10 single point in our DFT code, with a search for lower electronic states, 9 runs (120 atoms): 196 to 387 s each on 32 vCPUs (AMD EPYC, Intel Xeon).", "rev-vdW-DF2 single point in our DFT code, with a search for lower electronic states, 5 runs (120 atoms): 130 to 509 s each on 32 vCPUs (AMD EPYC, Intel Xeon).", "RPBE single point in our DFT code, with a search for lower electronic states, 5 runs (120 atoms): 101 to 388 s each on 32 vCPUs (AMD EPYC, Intel Xeon).", "HSE06-D3(BJ) single point in our DFT code, with a search for lower electronic states, 5 runs (120 atoms): 32 to 45 s each on one H100.", "r²SCAN+rVV10 single point in our DFT code, with a search for lower electronic states, 5 runs (120 atoms): 525 to 743 s each on 60 vCPUs (AMD EPYC)."]}